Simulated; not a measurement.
{"formula": "TlNdS2", "space_group": "R-3m", "property": "point defect", "of": {"defect": "N on S's site"}, "method": {"name": "r²SCAN+rVV10 supercell at one k-point, searched from several starting structures in PBEsol, corrected for its size, and set against HSE06's band edges", "program": "VASP 6.6.1, with our DFT code for the band edges and the permittivity, and pydefect 0.10.1 for the correction", "known_error": "Twenty-four acceptors' levels were 0.26 eV from measured ones on average, and mostly too deep; formation energies were 0.5 eV off for Schottky and Frenkel pairs, nearly all in halides, and a like calculation of neutral oxygen vacancies was 0.8 eV off."}, "notes": ["Charges from +1 to −1 were calculated, in a supercell of 48 atoms whose images lie 11.4 Å apart. There, at one mean-value k-point, away from Γ, VASP relaxed ten defect structures with PBEsol, and then, with r²SCAN+rVV10, the best at each charge that the defect held. A relaxation stops, often at its first step in the second functional, once it is predicted to gain under 4 meV more in the first or 8 meV in the second, and that gain is counted. One that runs out of steps may have up to 50 meV left. The size correction (after Kumagai and Oba) uses a static permittivity of 20 to 27 by axis.", "N₂ is taken as no richer than at 1000 K and 1 bar, and all else is at 0 K.", "Only the nearest neighbours are listed, so longer bonds may be left out.", "The remaining notes are on the crystal's structure and ground state.", "Nd is calculated as trivalent, with its 4f electrons held in the core, so their moment and levels are left out. Its PAW file is pslibrary's, regenerated with an added f projector that was set by agreement with VASP.", "The gap in r²SCAN+rVV10 is typically 20 to 30% too narrow, by our tests.", "The ground state's values with spin–orbit coupling are our DFT code's without it, plus the changes that VASP finds in r²SCAN, since our DFT code can't add it with our PAW files that hold 4f electrons in the core."], "structure": {"cell": {"a": 4.145, "c": 22.288}, "sites": [["Tl", "3a", 0, 0, 0], ["Nd", "3b", 0, 0, 0.5], ["S", "6c", 0, 0, 0.2358]], "relaxed_in": "r²SCAN+rVV10", "starting_structure": "a calculated one from the Materials Project"}, "values": {"host_band_gap_eV": 2.16, "stable_charges": [0, -1], "transition_levels": [{"charges": "0/-1", "above_valence_band_eV": 0.01, "below_conduction_band_eV": 2.15, "kind": "shallow acceptor"}], "formation_energy_with_fermi_level_at_valence_band_top_eV": {"+1": 3.41, "0": 2.94, "-1": 2.94}, "formation_energy_with_fermi_level_in_mid_gap_eV": 1.87, "growth_for_these_energies": {"favours_the_defect": "most", "chemical_potentials_from_elements_at_0_K_eV": {"N": -1.03, "S": -1.36}, "in_equilibrium_with": ["N₂ gas at 1000 K and 1 bar", "elemental Tl", "solid Nd₂S₃ from the Materials Project"]}}, "ground_state": {"method": "r²SCAN+rVV10", "program": "our DFT code", "energy_above_hull_meV_per_atom": 0, "magnetic_order_without_4f_moments": "none"}, "notes_on_the_results": {"notes": ["Aligned by the mean electrostatic potential, HSE06's valence-band top lies 0.19 eV below r²SCAN+rVV10's, and its conduction-band bottom 0.20 eV above r²SCAN+rVV10's, whose gap is 1.76 eV with the supercell's settings. These values leave out spin–orbit coupling, which hardly changes the ground state's gap. The 4f electrons of Nd are held in the core, so any band edge, level or trapping that they would bring is left out. Unless it is said below, a deep level stays put while those edges move, so its depth changes by that edge's shift.", "The level (0/−1) is shallow: no deeper state of its hole was found by a search that began in PBEsol, and a hydrogen-like model with a calculated band mass of 0.35 free-electron masses binds it by under 0.01 eV. No positive state was found to be stable in the gap (though the crossing (+1/−1) lies only 0.23 eV inside the valence band).", "At a charge of −1, it has 3 Nd at 2.28 Å, where S had 3 Nd at 2.85 Å and 3 Tl at 3.23 Å (of which 3 Tl are now 3.66 to 3.68 Å away), and lies 0.7 Å off the site.", "At a charge of +1 it or the atoms near it can rearrange, but the best such structure that was found misses being stable by 0.48 eV where it comes nearest: it has 1 S at 1.80 Å and 3 Nd at 2.37 to 2.57 Å, where S had 3 Nd at 2.85 Å and 3 Tl at 3.23 Å (of which 3 Tl are now 4.26 to 4.77 Å away), and lies 1.6 Å off the site."]}, "run_times": {"this_property": ["Our DFT code, r²SCAN single point, 2 runs (4 atoms): 5 s (100 k-points) and 6 s (392 k-points) on 4 vCPUs (AMD EPYC).", "Our DFT code, r²SCAN single point with band energies, 3 runs (4 atoms): from 6 s (100 k-points, bands at 42 k-points) to 8 s (100 k-points, bands at 68 k-points) on 4 vCPUs (AMD EPYC), summing to 20 s.", "Our DFT code, HSE06 single point with band energies, 2 runs (4 atoms, 100 k-points): 2.1 min (bands at 1 k-point) and 2.5 min (bands at 3 k-points) on 16 vCPUs (AMD EPYC).", "Our DFT code, r²SCAN DFPT Γ-point phonons, permittivity and Born charges with their ground state (4 atoms, 196 k-points, 256-point k-mesh for the field's response in a reduced basis, 1,920-point k-mesh for the sum of the electric susceptibility): 4.1 min on 4 vCPUs (AMD EPYC).", "pydefect, finite-size charge corrections, 9 runs: 2 s each on 4 vCPUs (AMD EPYC), summing to 18 s.", "Its runs, timed or not, include those on the perfect crystal, and any on an element, but not those behind its hull of competing phases."]}}